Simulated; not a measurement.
{"formula": "Rb(H2SeO3)(HSeO3)", "space_group": "P2_12_12_1", "property": "the band gap as a Kohn–Sham gap plus an explicit derivative discontinuity", "method": {"name": "the GLLB-SC potential, starting from the crystal as relaxed in r²SCAN", "program": "GPAW 26.7.0", "run_in": "GLLB-SC", "in_general": "Kuisma and colleagues' potential (2010) models exact exchange, and jumps when an electron is added. It runs self-consistently on the ground state's structure, in any antiferromagnetic order, without spin–orbit coupling. Against measured gaps (Tran and Blaha's list, 2017), at measured cells, ours err by 0.35 eV without bias for 29 common s–p semiconductors. They average 0.8 eV too high for 19 wide-gap insulators, and 0.9 too low for four copper(I) compounds. GPAW gives the levels and the discontinuity, and our own scripts find the band edges. Any check in JDFTx uses pseudopotentials from an atomic solver of our own, since it can't read GPAW's files."}, "values": {"band_gap_in_GLLB-SC_in_eV": 6.75, "excess_of_the_least_direct_gap_over_the_band_gap_in_GLLB-SC_in_eV": 0.08}, "structure": {"cell": {"a": 5.941, "b": 6.268, "c": 17.84}, "sites": [["Rb", "4a", 0.016, 0.0224, 0.3341], ["H", "4a", 0.0269, 0.2485, 0.7174], ["H", "4a", 0.1502, 0.0416, 0.1375], ["H", "4a", 0.2275, 0.7041, 0.5158], ["Se", "4a", 0.0215, 0.9171, 0.9945], ["Se", "4a", 0.0378, 0.4476, 0.8557], ["O", "4a", 0.0276, 0.4461, 0.4129], ["O", "4a", 0.055, 0.72, 0.8311], ["O", "4a", 0.1742, 0.3234, 0.7879], ["O", "4a", 0.2053, 0.5654, 0.5444], ["O", "4a", 0.2389, 0.9025, 0.6773], ["O", "4a", 0.2437, 0.0721, 0.9769]], "relaxed_in": "r²SCAN", "starting_structure": "a measured one from the Crystallography Open Database"}, "notes_on_the_results": {"notes": ["Band gap in GLLB-SC, by GPAW, on the structure that r²SCAN gave: 6.75 eV, indirect, from the zone-boundary point k = (0, 0.5, 0.5) to Γ. The least direct gap is 6.83 eV, at Γ. Here k is in the reciprocal axes of the conventional cell.", "The Kohn–Sham levels lie 4.90 eV apart, and the derivative discontinuity raises the empty ones by 1.85 eV.", "Band gap in r²SCAN itself, by our DFT code in the ground state: 4.62 eV, indirect, from the zone-boundary point k = (0, 0.5, 0) to Γ."]}, "run_times": {"this_calculation": ["GPAW, GLLB-SC ground state and band-edge search (48 atoms, 18 k-points): 82 min on 16 vCPUs (AMD EPYC)."]}}